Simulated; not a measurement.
{"formula": "Na(C2H5O2N)(NO3)", "space_group": "Cc", "property": "Raman spectrum", "method": {"name": "harmonic modes at Γ, from force constants, Born charges and Raman tensors by perturbation theory in r²SCAN, with Placzek's formula for a powder's areas at 532 nm and 300 K, off resonance", "program": "The DFT code, with our own scripts for the modes, their symmetries and their areas", "known_error": "In our tests on 40 insulators, half of 110 measured Raman lines were met within 1.4%, and nine in ten within 7%; the line of largest area was the one that is measured strongest in 8 of 10 crystals (whose spectra we took from memory), and no efficiency was set against a measured one."}, "notes": ["Strongest means of largest area. Widths aren't calculated, and a narrow line may stand taller.", "Only a few kinds of bond are examined in naming a mode's motion, so it may also stretch others.", "Polar modes are given at their transverse frequencies, with only the Raman area that is scattered within about 15 cm⁻¹ of those. Their longitudinal and oblique waves scatter at other frequencies, and are left out of the lines, the total and the shares.", "Stability away from Γ wasn't calculated.", "The remaining notes are on the crystal's structure and ground state.", "The gap in r²SCAN is typically 20 to 30% too narrow, by our tests."], "caution": "Some of these results are doubtful; see the notes after them.", "structure": {"cell": {"a": 14.257, "b": 5.23, "c": 9.041, "beta": 119.05}, "sites": [["Na", "4a", 0, 0.2454, 0], ["C", "4a", 0.2216, 0.3073, 0.7894], ["C", "4a", 0.2416, 0.4084, 0.2853], ["O", "4a", 0.0083, 0.0333, 0.277], ["O", "4a", 0.1835, 0.2959, 0.1479], ["O", "4a", 0.3158, 0.3088, 0.4169], ["O", "4a", 0.4831, 0.2378, 0.9551], ["O", "4a", 0.4901, 0.0542, 0.7456], ["N", "4a", 0.2855, 0.1978, 0.9607], ["N", "4a", 0.4938, 0.2529, 0.8253], ["H", "4a", 0.1369, 0.271, 0.7438], ["H", "4a", 0.2436, 0.2099, 0.7039], ["H", "4a", 0.2473, 0.2233, 0.0324], ["H", "4a", 0.2989, 0.0034, 0.9513], ["H", "4a", 0.3584, 0.2875, 1.0208]], "relaxed_in": "r²SCAN", "starting_structure": "a measured one from the Crystallography Open Database"}, "values": {"lines_allowed_by_symmetry": 87, "strongest_line_cm-1": 3065, "strongest_line_percent_of_area": 12, "strongest_line_efficiency_1e-9_per_cm_per_sr": 56, "total_efficiency_1e-9_per_cm_per_sr": 480, "lines": [{"frequency_cm-1": 19, "symmetry": "A″", "area_percent_of_strongest": null, "kinetic_energy_and_motion": "O 89%; turns NO₃ groups"}, {"frequency_cm-1": 51, "symmetry": "A′", "area_percent_of_strongest": 10, "kinetic_energy_and_motion": "O 60%"}, {"frequency_cm-1": 58, "symmetry": "A″", "area_percent_of_strongest": 44, "kinetic_energy_and_motion": "O 75%, N 16%"}, {"frequency_cm-1": 65, "symmetry": "A″", "area_percent_of_strongest": 20, "kinetic_energy_and_motion": "O 71%"}, {"frequency_cm-1": 67, "symmetry": "A′", "area_percent_of_strongest": 12, "kinetic_energy_and_motion": "O 51%, C 16%"}, {"frequency_cm-1": 70, "symmetry": "A″", "area_percent_of_strongest": 10, "kinetic_energy_and_motion": "O 65%, N 16%"}, {"frequency_cm-1": 71, "symmetry": "A′", "area_percent_of_strongest": 4, "kinetic_energy_and_motion": "O 90%; turns NO₃ groups"}, {"frequency_cm-1": 82, "symmetry": "A′", "area_percent_of_strongest": 22, "kinetic_energy_and_motion": "O 52%, N 18%, C 17%"}, {"frequency_cm-1": 90, "symmetry": "A′", "area_percent_of_strongest": 22, "kinetic_energy_and_motion": "O 68%"}, {"frequency_cm-1": 103, "symmetry": "A″", "area_percent_of_strongest": 26, "kinetic_energy_and_motion": "O 31%, C 21%, Na 20%"}, {"frequency_cm-1": 107, "symmetry": "A″", "area_percent_of_strongest": 13, "kinetic_energy_and_motion": "O 54%, C 20%"}, {"frequency_cm-1": 114, "symmetry": "A′", "area_percent_of_strongest": 35, "kinetic_energy_and_motion": "O 45%, Na 21%, C 18%"}, {"frequency_cm-1": 115, "symmetry": "A″", "area_percent_of_strongest": 61, "kinetic_energy_and_motion": "O 78%"}, {"frequency_cm-1": 116, "symmetry": "A′", "area_percent_of_strongest": 20, "kinetic_energy_and_motion": "O 56%, Na 24%"}, {"frequency_cm-1": 126, "symmetry": "A′", "area_percent_of_strongest": 14, "kinetic_energy_and_motion": "O 59%, Na 26%"}, {"frequency_cm-1": 126, "symmetry": "A″", "area_percent_of_strongest": 10, "kinetic_energy_and_motion": "Na 49%, O 38%"}, {"frequency_cm-1": 136, "symmetry": "A″", "area_percent_of_strongest": 8, "kinetic_energy_and_motion": "O 47%, C 26%, H 17%"}, {"frequency_cm-1": 137, "symmetry": "A″", "area_percent_of_strongest": 3, "kinetic_energy_and_motion": "O 45%, N 19%, C 18%"}, {"frequency_cm-1": 139, "symmetry": "A′", "area_percent_of_strongest": 7, "kinetic_energy_and_motion": "O 52%, C 16%"}, {"frequency_cm-1": 151, "symmetry": "A′", "area_percent_of_strongest": 33, "kinetic_energy_and_motion": "O 77%"}, {"frequency_cm-1": 162, "symmetry": "A″", "area_percent_of_strongest": 2, "kinetic_energy_and_motion": "O 60%, Na 30%"}, {"frequency_cm-1": 168, "symmetry": "A′", "area_percent_of_strongest": 2, "kinetic_energy_and_motion": "Na 74%, O 19%"}, {"frequency_cm-1": 186, "symmetry": "A″", "area_percent_of_strongest": 3, "kinetic_energy_and_motion": "O 65%"}, {"frequency_cm-1": 190, "symmetry": "A″", "area_percent_of_strongest": 3, "kinetic_energy_and_motion": "Na 51%, O 36%"}, {"frequency_cm-1": 194, "symmetry": "A′", "area_percent_of_strongest": 15, "kinetic_energy_and_motion": "O 75%; bends C₂H₅O₂N groups"}, {"frequency_cm-1": 237, "symmetry": "A″", "area_percent_of_strongest": "<1", "kinetic_energy_and_motion": "Na 82%"}, {"frequency_cm-1": 240, "symmetry": "A′", "area_percent_of_strongest": 6, "kinetic_energy_and_motion": "Na 56%, N 22%"}, {"frequency_cm-1": 268, "symmetry": "A′", "area_percent_of_strongest": 10, "kinetic_energy_and_motion": "O 36%, N 33%; turns C₂H₅O₂N groups"}, {"frequency_cm-1": 290, "symmetry": "A″", "area_percent_of_strongest": 1, "kinetic_energy_and_motion": "N 41%, O 32%, H 22%; bends C₂H₅O₂N groups"}, {"frequency_cm-1": 340, "symmetry": "A′", "area_percent_of_strongest": 4, "kinetic_energy_and_motion": "O 36%, N 31%, H 24%; bends C₂H₅O₂N groups"}, {"frequency_cm-1": 342, "symmetry": "A″", "area_percent_of_strongest": 2, "kinetic_energy_and_motion": "O 37%, N 30%, H 23%; bends C₂H₅O₂N groups"}, {"frequency_cm-1": 447, "symmetry": "A′", "area_percent_of_strongest": 9, "kinetic_energy_and_motion": "H 92%; bends C₂H₅O₂N groups"}, {"frequency_cm-1": 449, "symmetry": "A″", "area_percent_of_strongest": 2, "kinetic_energy_and_motion": "H 90%; bends C₂H₅O₂N groups"}, {"frequency_cm-1": 507, "symmetry": "A″", "area_percent_of_strongest": 3, "kinetic_energy_and_motion": "O 49%, N 24%; bends C₂H₅O₂N groups"}, {"frequency_cm-1": 510, "symmetry": "A′", "area_percent_of_strongest": 6, "kinetic_energy_and_motion": "O 51%, N 23%, C 15%; bends C₂H₅O₂N groups"}, {"frequency_cm-1": 575, "symmetry": "A′", "area_percent_of_strongest": 4, "kinetic_energy_and_motion": "C 42%, H 40%, O 17%; bends C₂H₅O₂N groups"}, {"frequency_cm-1": 584, "symmetry": "A″", "area_percent_of_strongest": 2, "kinetic_energy_and_motion": "C 42%, H 39%, O 18%; bends C₂H₅O₂N groups"}, {"frequency_cm-1": 685, "symmetry": "A′", "area_percent_of_strongest": 1, "kinetic_energy_and_motion": "O 49%, C 38%; bends C₂H₅O₂N groups"}, {"frequency_cm-1": 688, "symmetry": "A″", "area_percent_of_strongest": 2, "kinetic_energy_and_motion": "O 48%, C 39%; bends C₂H₅O₂N groups"}, {"frequency_cm-1": 725, "symmetry": "A′", "area_percent_of_strongest": 2, "kinetic_energy_and_motion": "O 93%; bends NO₃ groups"}, {"frequency_cm-1": 727, "symmetry": "A″", "area_percent_of_strongest": 5, "kinetic_energy_and_motion": "O 93%; bends NO₃ groups"}, {"frequency_cm-1": 727, "symmetry": "A′", "area_percent_of_strongest": 2, "kinetic_energy_and_motion": "O 93%; bends NO₃ groups"}, {"frequency_cm-1": 729, "symmetry": "A″", "area_percent_of_strongest": "<1", "kinetic_energy_and_motion": "O 93%; bends NO₃ groups"}, {"frequency_cm-1": 830, "symmetry": "A″", "area_percent_of_strongest": "<1", "kinetic_energy_and_motion": "N 77%, O 23%; bends NO₃ groups"}, {"frequency_cm-1": 830, "symmetry": "A′", "area_percent_of_strongest": "<1", "kinetic_energy_and_motion": "N 77%, O 23%; bends NO₃ groups"}, {"frequency_cm-1": 900, "symmetry": "A″", "area_percent_of_strongest": "<1", "kinetic_energy_and_motion": "O 43%, C 37%; stretches C–C"}, {"frequency_cm-1": 905, "symmetry": "A′", "area_percent_of_strongest": 12, "kinetic_energy_and_motion": "O 45%, C 38%; stretches C–C"}, {"frequency_cm-1": 938, "symmetry": "A″", "area_percent_of_strongest": "<1", "kinetic_energy_and_motion": "H 53%, C 43%; bends C₂H₅O₂N groups"}, {"frequency_cm-1": 945, "symmetry": "A′", "area_percent_of_strongest": "<1", "kinetic_energy_and_motion": "H 52%, C 44%; bends C₂H₅O₂N groups"}, {"frequency_cm-1": 1049, "symmetry": "A′", "area_percent_of_strongest": 5, "kinetic_energy_and_motion": "C 42%, N 31%, H 21%; stretches C–N"}, {"frequency_cm-1": 1054, "symmetry": "A″", "area_percent_of_strongest": 2, "kinetic_energy_and_motion": "C 42%, N 31%, H 20%; stretches C–N"}, {"frequency_cm-1": 1077, "symmetry": "A″", "area_percent_of_strongest": "<1", "kinetic_energy_and_motion": "O 100%; stretches N–O symmetrically"}, {"frequency_cm-1": 1080, "symmetry": "A′", "area_percent_of_strongest": 62, "kinetic_energy_and_motion": "O 100%; stretches N–O symmetrically"}, {"frequency_cm-1": 1136, "symmetry": "A′", "area_percent_of_strongest": 2, "kinetic_energy_and_motion": "H 72%, C 19%; bends C₂H₅O₂N groups"}, {"frequency_cm-1": 1141, "symmetry": "A″", "area_percent_of_strongest": 2, "kinetic_energy_and_motion": "H 73%, C 20%; bends C₂H₅O₂N groups"}, {"frequency_cm-1": 1166, "symmetry": "A″", "area_percent_of_strongest": "<1", "kinetic_energy_and_motion": "H 76%; bends C₂H₅O₂N groups"}, {"frequency_cm-1": 1173, "symmetry": "A′", "area_percent_of_strongest": 3, "kinetic_energy_and_motion": "H 77%; bends C₂H₅O₂N groups"}, {"frequency_cm-1": 1333, "symmetry": "A′", "area_percent_of_strongest": 8, "kinetic_energy_and_motion": "H 74%; bends C₂H₅O₂N groups"}, {"frequency_cm-1": 1341, "symmetry": "A″", "area_percent_of_strongest": 3, "kinetic_energy_and_motion": "H 77%; bends C₂H₅O₂N groups"}, {"frequency_cm-1": 1350, "symmetry": "A′", "area_percent_of_strongest": 8, "kinetic_energy_and_motion": "H 59%, C 21%; bends C₂H₅O₂N groups"}, {"frequency_cm-1": 1356, "symmetry": "A″", "area_percent_of_strongest": 1, "kinetic_energy_and_motion": "H 58%, C 24%; bends C₂H₅O₂N groups"}, {"frequency_cm-1": 1385, "symmetry": "A′", "area_percent_of_strongest": 3, "kinetic_energy_and_motion": "N 61%, O 25%; stretches N–O antisymmetrically"}, {"frequency_cm-1": 1394, "symmetry": "A′", "area_percent_of_strongest": 4, "kinetic_energy_and_motion": "N 57%, O 28%; stretches N–O antisymmetrically"}, {"frequency_cm-1": 1396, "symmetry": "A″", "area_percent_of_strongest": 2, "kinetic_energy_and_motion": "N 58%, O 28%; stretches N–O antisymmetrically"}, {"frequency_cm-1": 1405, "symmetry": "A″", "area_percent_of_strongest": 4, "kinetic_energy_and_motion": "N 41%, O 24%, H 18%"}, {"frequency_cm-1": 1417, "symmetry": "A′", "area_percent_of_strongest": 9, "kinetic_energy_and_motion": "C 36%, H 24%, O 23%"}, {"frequency_cm-1": 1425, "symmetry": "A″", "area_percent_of_strongest": 2, "kinetic_energy_and_motion": "N 36%, O 24%, C 20%"}, {"frequency_cm-1": 1466, "symmetry": "A′", "area_percent_of_strongest": 2, "kinetic_energy_and_motion": "H 75%, C 17%; bends C₂H₅O₂N groups"}, {"frequency_cm-1": 1472, "symmetry": "A″", "area_percent_of_strongest": 4, "kinetic_energy_and_motion": "H 70%, C 21%; bends C₂H₅O₂N groups"}, {"frequency_cm-1": 1549, "symmetry": "A′", "area_percent_of_strongest": 3, "kinetic_energy_and_motion": "H 74%; bends C₂H₅O₂N groups"}, {"frequency_cm-1": 1554, "symmetry": "A″", "area_percent_of_strongest": "<1", "kinetic_energy_and_motion": "H 77%; bends C₂H₅O₂N groups"}, {"frequency_cm-1": 1600, "symmetry": "A′", "area_percent_of_strongest": "<1", "kinetic_energy_and_motion": "C 59%, O 22%, H 17%; stretches C–O antisymmetrically"}, {"frequency_cm-1": 1638, "symmetry": "A″", "area_percent_of_strongest": 3, "kinetic_energy_and_motion": "C 57%, O 23%, H 17%; stretches C–O antisymmetrically"}, {"frequency_cm-1": 1659, "symmetry": "A″", "area_percent_of_strongest": "<1", "kinetic_energy_and_motion": "H 96%; bends C₂H₅O₂N groups"}, {"frequency_cm-1": 1663, "symmetry": "A′", "area_percent_of_strongest": 2, "kinetic_energy_and_motion": "H 92%; bends C₂H₅O₂N groups"}, {"frequency_cm-1": 1671, "symmetry": "A′", "area_percent_of_strongest": 1, "kinetic_energy_and_motion": "H 96%; bends C₂H₅O₂N groups"}, {"frequency_cm-1": 1676, "symmetry": "A″", "area_percent_of_strongest": "<1", "kinetic_energy_and_motion": "H 90%; bends C₂H₅O₂N groups"}, {"frequency_cm-1": 2952, "symmetry": "A′", "area_percent_of_strongest": 71, "kinetic_energy_and_motion": "H 92%; stretches N–H"}, {"frequency_cm-1": 2957, "symmetry": "A″", "area_percent_of_strongest": 7, "kinetic_energy_and_motion": "H 93%; stretches N–H"}, {"frequency_cm-1": 3065, "symmetry": "A′", "area_percent_of_strongest": 100, "kinetic_energy_and_motion": "H 93%"}, {"frequency_cm-1": 3078, "symmetry": "A″", "area_percent_of_strongest": 3, "kinetic_energy_and_motion": "H 94%; stretches C–H"}, {"frequency_cm-1": 3092, "symmetry": "A′", "area_percent_of_strongest": 18, "kinetic_energy_and_motion": "H 94%"}, {"frequency_cm-1": 3109, "symmetry": "A″", "area_percent_of_strongest": 3, "kinetic_energy_and_motion": "H 93%; stretches N–H"}, {"frequency_cm-1": 3149, "symmetry": "A′", "area_percent_of_strongest": 16, "kinetic_energy_and_motion": "H 91%; stretches C–H antisymmetrically"}, {"frequency_cm-1": 3150, "symmetry": "A″", "area_percent_of_strongest": 4, "kinetic_energy_and_motion": "H 91%; stretches C–H antisymmetrically"}, {"frequency_cm-1": 3422, "symmetry": "A″", "area_percent_of_strongest": 4, "kinetic_energy_and_motion": "H 93%; stretches N–H"}, {"frequency_cm-1": 3423, "symmetry": "A′", "area_percent_of_strongest": 12, "kinetic_energy_and_motion": "H 93%; stretches N–H"}], "optical_modes_by_where_symmetry_allows_them": {"Raman and infrared": "43A′ + 44A″"}, "mean_electronic_permittivity": 2.27}, "ground_state": {"method": "r²SCAN", "program": "dft", "energy_above_hull_meV_per_atom": 343, "magnetic_order": "none"}, "notes_on_the_results": {"notes": ["Its lines under 50 cm⁻¹ aren't counted among the strongest, in the shares or in the efficiencies. They lie close to the laser's own line, and their areas go nearly as the inverse square of an unsure frequency. As calculated, and in percent of the strongest line above 50 cm⁻¹, the area is 133 at 19 cm⁻¹.", "The line at 2952 cm⁻¹ is 71% as strong as the strongest, so the calculation's error could make them change places.", "In the vibration at 3065 cm⁻¹, with the largest move of an atom taken as 0.1 Å, the first-order changes of length include 0.00 to +0.11 Å for N–H (1.02 to 1.05 Å long, and changing most at 1.04) and +0.04 to +0.10 Å for C–H (1.09 Å long).", "For the three strongest lines above 50 cm⁻¹, the sites with at least 15% of the kinetic energy are: H3 (45%) and H2 (41%) in the A′ line at 3065 cm⁻¹; H4 (92%) in the A′ line at 2952 cm⁻¹; O4 (34%), O1 (33%) and O5 (33%) in the A′ line at 1080 cm⁻¹. An element's sites are numbered in the structure's order.", "The lowest frequency is too near zero to tell whether the crystal would distort, since for such a vibration a real one under 20 cm⁻¹ can't be told from an imaginary one."]}, "run_times": {"this_property": ["r²SCAN DFPT Γ-point phonons, permittivity and Born charges with their ground state (30 atoms, 36 k-points, further k-points of its own for the field's response): 86 s on 16 vCPUs (AMD EPYC).", "r²SCAN DFPT Raman tensors and χ⁽²⁾ with their ground state (30 atoms, 18 k-points, 48-point k-mesh for the density and further k-points of its own for the field's response): 45 s on 16 vCPUs (AMD EPYC).", "Together these used 35 vCPU-minutes."]}}